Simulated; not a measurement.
{"formula": "FrFe(SO4)2", "space_group": "P-3", "property": "refractive index and optical absorption", "method": {"name": "r²SCAN+U by independent particles, moved to HSE06's gap, without excitons, local fields, phonons or spin–orbit coupling", "program": "dft", "known_error": "We have no test on magnets, and in our tests on 54 other crystals with direct gaps over 1.2 eV, it missed the refractive index measured below the gap by 3% on average."}, "notes": ["In a magnet one shift for all transitions is crude, and those within an ion's own shell, which colour many such crystals, are missing.", "The onsets share the error of HSE06's gap. In our tests on 44 magnetic insulators of 3d metals, HSE06 missed the measured gap, mostly an edge of absorption, by 0.7 eV on average, and was usually too wide.", "The remaining notes are on the crystal's structure and ground state.", "Nearly all the compounds of Fr from which the hull is built are copies of like elements' compounds, so a missing competing phase is likelier than usual.", "In our tests on oxides, the gap in r²SCAN with a U missed measured ones by 0.5 eV on average, and was about as often too wide as too narrow.", "r²SCAN+U can choose the wrong magnetic order, or give one to a crystal that really has none."], "caution": "Some of these results are doubtful; see the notes after them.", "values": {"refractive_index_at_long_wavelengths": 1.69, "electronic_permittivity": 2.84, "refractive_index_at_589_nm": 1.73, "refractive_index_at_589_nm_by_polarisation": {"across c": 1.73, "along c": 1.72}, "birefringence_at_long_wavelengths": 0.002, "birefringence_at_589_nm": 0.004, "abbe_number": 21, "onset_of_direct_absorption_at_1_per_μm_eV": 3.82, "onset_above_band_gap_eV": 0.1, "onset_of_direct_absorption_at_10_per_μm_eV": 3.9, "direct_absorption_at_589_nm_per_μm": 0, "efficiency_of_an_ideal_solar_cell_0.5_μm_thick_by_direct_absorption_percent": 0.3}, "structure": {"cell": {"a": 4.927, "c": 9.048}, "sites": [["Fr", "1a", 0, 0, 0], ["Fe", "1b", 0, 0, 0.5], ["S", "2d", "1/3", "2/3", 0.3149], ["O", "2d", "1/3", "2/3", 0.1542], ["O", "6g", 0.0765, 0.3612, 0.37]], "relaxed_in": "r²SCAN+U (U = 2.5 eV on Fe)", "starting_structure": "a guess, made by putting other elements into another crystal's structure, with its cell estimated from like compounds, by learned potentials and a fit to DFT's volumes"}, "ground_state": {"method": "r²SCAN+U", "program": "dft", "energy_above_hull_meV_per_atom": 0, "magnetic_order": "antiferromagnetic"}, "notes_on_the_results": {"notes": ["Every transition is moved up by 1.12 eV, which makes the least direct gap 3.71 eV, as in HSE06. That is also its band gap.", "The transition across r²SCAN+U's least direct gap is forbidden or nearly so: its Kane energy 2|p|²/m is under 0.01 eV. No transition at that point up to 3.0 eV higher has a mean Kane energy of 1 eV.", "The polarisations' onsets lie close together: their spread, from where one reaches 1 per μm to where all do, is 0.06 eV.", "Up to 11 eV, the mean ε₂, smoothed by 0.1 eV, has peaks of 2.9 at 4.1 eV, 1.3 at 5.0 eV, 1.4 at 6.8 eV and 0.39 at 8.0 eV.", "The order of its spins splits polarisations that the given structure makes alike, so the spread of the onsets is unsure, and the birefringence may owe something to that order."]}, "run_times": {"this_property": ["HSE06 single point with band energies (24 atoms, 16 k-points, bands at 6 k-points, spin-polarised): 50 s on 32 vCPUs (Intel Xeon).", "r²SCAN+U single point with independent-particle optics, 2 runs (24 atoms, 128 k-points, spin-polarised): 83 s (1 k-point for the optics, 50 empty bands) and 37 min (89 empty bands, k·p interpolation between the k-points) on 16 vCPUs (AMD EPYC).", "Together these used 11 vCPU-hours."]}}